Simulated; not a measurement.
{"formula": "ZrS", "space_group": "P4/nmm", "property": "core-level binding energy in X-ray photoemission", "of": {"line": "Zr 3d5/2"}, "method": {"name": "HSE06 without the valence electrons' spin–orbit coupling, with a core electron lifted to the Fermi level on one atom in a supercell of 32 atoms, and the valence electrons relaxed (ΔSCF)", "program": "dft", "known_error": "In our tests without moments, this calculation in HSE06 put 15 measured lines of elements past Ti too low by 0.4 to 2.8 eV, so only differences between one element's crystals should be set against measurements."}, "notes": ["The energies are the calculation's own, with no measured line to set their scale. In the supercell, the DFT code's search for a lower state of the electrons was off. Satellites, vibrations and surfaces are left out."], "values": {"binding_energy_from_the_fermi_level_eV": 178.68, "counted_from": "the Fermi level"}, "structure": {"origin_choice": 2, "cell": {"a": 3.602, "c": 5.552}, "sites": [["Zr", "2c", 0.25, 0.25, 0.1861], ["S", "2c", 0.25, 0.25, 0.7036]], "relaxed_in": "r²SCAN", "starting_structure": "a calculated one from the Materials Project"}, "ground_state": {"method": "r²SCAN", "program": "dft", "energy_above_hull_meV_per_atom": 197, "magnetic_order": "none"}, "notes_on_the_results": {"notes": ["The same calculation in plain r²SCAN gives 180.10 eV. Part of that difference is the core's own, and alike in all of the element's crystals.", "The remaining notes are on the crystal's structure and ground state.", "The crystal lies 197 meV per atom above another structure of this formula, one built by analogy with a form of HfS, in space group P-6m2."]}, "run_times": {"this_property": ["HSE06 single point (4 atoms, 360 k-points): 51 s on 16 vCPUs (Intel Xeon).", "HSE06 ΔSCF core-level binding energy from a ground state and a spin-polarised core-hole run (32 atoms, 45 k-points): 18 min on 16 vCPUs (AMD EPYC).", "r²SCAN single point (4 atoms, 360 k-points): 5 s on 4 vCPUs (Intel Xeon).", "r²SCAN ΔSCF core-level binding energy from a ground state and a spin-polarised core-hole run (32 atoms, 45 k-points): 2.0 min on 16 vCPUs (Intel Xeon).", "Together these used 5.7 vCPU-hours."]}}